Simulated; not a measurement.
{"formula": "K2SnSbH", "space_group": "P2_1/m", "property": "Mössbauer parameters", "of": {"nucleus": "119Sn"}, "method": {"name": "r²SCAN+rVV10", "program": "dft", "known_error": "In our tests its isomer shifts missed 27 measured ones by 0.12 mm/s on average, and its splittings were typically a quarter off, and too large for tin(II)."}, "notes": ["The parameters are for atoms at rest. Velocities are for the γ ray of 23.87 keV. The splitting has the sign of eQVzz, for the excited level's tabulated quadrupole moment Q of −132 mb (Stone, IAEA, INDC(NDS)-0833, 2021).", "The isomer shift is against CaSnO₃ or SnO₂, from the density at the nucleus by a straight line that is fitted to the measured shifts of 27 sites. How well it ranks similar crystals hasn't been tested.", "Spin–orbit coupling is left out, which can move the gradients at and beside Sn and Sb. In our tests it moved some heavy elements' by next to nothing, and Bi's in Bi₂Se₃ by over half.", "The remaining notes are on the crystal's structure and ground state.", "Without spin–orbit coupling, a narrow gap in r²SCAN+rVV10 of a compound of Sb, Te, Hg or Tl can be too wide as well as too narrow."], "structure": {"cell": {"a": 6.857, "b": 4.395, "c": 10.612, "beta": 102.56}, "sites": [["K", "2e", 0.1997, 0.25, 0.4105], ["K", "2e", 0.7076, 0.25, 0.9319], ["Sn", "2e", 0.6645, 0.25, 0.3167], ["Sb", "2e", 0.1586, 0.25, 0.7965], ["H", "2e", 0.416, 0.25, 0.2079]], "relaxed_in": "r²SCAN+rVV10", "starting_structure": "a calculated one from the Alexandria database"}, "values": {"sites": {"Sn": {"isomer_shift_mm_per_s": 2.24, "quadrupole_splitting_mm_per_s": 1.35, "Vzz_1e21_V_per_m2": -16.3, "asymmetry": 0.09, "Vzz_axis": "along c"}}}, "ground_state": {"method": "r²SCAN+rVV10", "program": "dft", "energy_above_hull_meV_per_atom": 0, "magnetic_order": "none"}, "notes_on_the_results": {"notes": ["By Löwdin's projections, Sn's valence shell holds 1.57 s and 2.74 p electrons, of which the p orbital along the axis of Vzz holds 1.15 electrons, and the two across it 0.80 each on average. These counts move charge from anions to cations, so they compare only between sites with like neighbours, and to about 0.03 electron. In our tests such counts followed large changes of a gradient, but not always those of about 10%. In a few test crystals an s electron was worth about +3.6 mm/s of shift, and a p electron −0.4."]}, "run_times": {"this_property": ["r²SCAN+rVV10 single point with electric field gradients (10 atoms, 140 k-points): 9 s on 16 vCPUs (AMD EPYC).", "r²SCAN+rVV10 single point (10 atoms, 140 k-points): 9 s on 16 vCPUs (AMD EPYC).", "Together these used 4.8 vCPU-minutes."]}}